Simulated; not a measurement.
{"defect": "Ga in place of Al", "place": "1.8 Å into the amorphous Al₂O₃ from interface 1, amorphous InGaZnO₄ under amorphous Al₂O₃", "stack": "amorphous Al₂O₃ on amorphous InGaZnO₄", "series": ["Ga on the Al site of amorphous Al₂O₃ in a stack of amorphous Al₂O₃ on amorphous InGaZnO₄, by its depth at interface 1, amorphous InGaZnO₄ under amorphous Al₂O₃"], "model": "The clean cell has 270 atoms and is 11.0 × 11.0 Å in the plane. It repeats 14 Å of amorphous InGaZnO₄ and 11 Å of amorphous Al₂O₃, with no vacuum. The periodic stack has 14 Å of amorphous InGaZnO₄ and 11 Å of amorphous Al₂O₃, with two abrupt interfaces and no hydrogen. Both glasses were melted and quenched together, with walls to keep their cations from mixing, on the learned potential NEP89, and then annealed on the learned potential PET-MAD, while a restraint kept the layers from polarising along the normal. This one was chosen from 8 that r²SCAN relaxed, by their energies, gaps, built-in fields and odd coordinations. r²SCAN aged it by keeping whichever of 630 local disturbances lowered it, and relaxed its atoms and its period at a fixed area. The disorder of so small a cell leaves a built-in field of about 0.4 V/nm in the amorphous InGaZnO₄, in r²SCAN. It is one model of many possible local structures.", "method": "Plane-wave PAW DFT in our DFT code, with waves that fade out about a cutoff of 510 eV and end at 561, the one k-point (¼, ¼, ¼) and 0.01 eV of Gaussian smearing. The meta-GGA r²SCAN and the screened hybrid HSE06 each relaxed all the atoms, at a fixed lattice. The learned potential PET-MAD, which knows no charge, relaxed 50 starts near this site and proposed 16 forms. Rough neutral single points, and then the relaxed states' orbitals, suggested which charges could be stable with the Fermi level between about 0.0 and 4.2 eV on HSE06's scale below. No charge past ±4 was tried, nor past ±2 in a cell that differs from the clean one only by an O atom or an added H. r²SCAN relaxed the likeliest forms, and some that were built by rule, with the charge 0 or −1. In each charge that it held, it also relaxed any new form among the lowest two that another learned potential found from those forms and 32 or more distortions. That search had two rounds, whose starts and forms are counted together, repeats included. The second had more and other distortions, and handed up to twice as many forms to r²SCAN. HSE06 relaxed the lowest of them and further starts, with the charge 0 or −1. Each charge's lowest state was then solved again, in every functional, with a free spin and a search for lower electronic states. A charge counts only if it stays at the defect. Its periodic images are removed by this study's own solution of Komsa and Pasquarello's model, with a Gaussian charge and a fitted dipole between layers of calculated permittivity, lined up at the far atoms. As a check, HSE06 relaxed each state again in a cell of twice the area, without that search. A layer's band edges are calculated apart, in the same functional on a k-mesh, and lined up by the potential at its inner atoms. They are the bulk material's, and lack a thin layer's confinement, though a monolayer's are those of the lone sheet. A crystal's have r²SCAN's shift from spin–orbit coupling, which nothing else has, and a glass's lie in the tails of its bands. No energy has vibrations or temperature.", "known_errors": "Against 10 measured levels of dangling bonds at Si and SiC under SiO₂, HSE06 was 0.58 eV off on average (28% of the gap). That failed our check, as it did no better between like cases than predicting no change. On Si its +1/0 levels were on average 0.31 eV too low (28%), and its 0/−1 levels 0.13 eV too high (12%). On SiC those of a C adatom over a second-layer C, which may not be the measured centre, were 2.01 eV too high (62%). Against 46 measured levels of main-group defects in bulk crystals, placed in the middle of such stacks' channels, HSE06 gave a value for 43, and was 0.13 eV off on average (7% of the gap). That missed our marks, but beat predicting no change between like cases. Against 24 measured levels of transition metals placed likewise, HSE06 was 0.18 eV off on average (13% of the gap). That passed our check. Against 9 measured levels in insulators, which are less surely assigned, HSE06 gave a value for 7, and was 0.54 eV off on average (8% of the insulator's calculated gap), mostly too low. That missed our marks, but beat predicting no change between like cases. Against 36 measured valence offsets at insulators, HSE06 was 0.73 eV off on average (36% of their size), mostly too low. That missed our marks, but beat predicting no change between like cases. HSE06's isotropic hyperfine couplings were a median of 22% from 9 measured ones. That missed our marks, but beat predicting no change between like cases. This stack's HSE06 barrier for holes from amorphous InGaZnO₄ into amorphous Al₂O₃, as a mean over its interfaces, is 1.21 eV (127%) under one laboratory's measurement, and has the opposite sign, so which side's band edge is the higher is probably wrong here. A 4×4 k-mesh moved r²SCAN's formation energies of seven defects by up to 0.03 eV (about 1%) in a stack on Si that is 12 Å wide, and a Si vacancy's by 0.18 eV (about 5%) in one of 11 Å. The search for forms had one round unless the method says two, and it can miss a lower one, above all in a glass. After one round, a harder search put some charge over 0.1 eV lower in r²SCAN in 18 of 70 random defects, by 0.55 eV on average (19% of those formation energies) and up to 1.3. After two, a third round did so in 8 of 50 others, by 0.47 eV on average (23% of those formation energies) and up to 1.0. A state with fewer than two unpaired electrons had our DFT code's light search for lower electronic states, and its standard one lowered none of 180 such states. In 139 defects, VASP's r²SCAN levels on the same structures differed by 0.02 eV on average (0.8% of the first layer's HSE06 gap).", "notes": ["None of the other charges that were tried gave HSE06 a deep level in that range. This cell can't show a shallow level.", "The defect may have further levels in its own layer's wider gap, since a charge whose orbital lies in the bands of amorphous InGaZnO₄ can't be kept on it here.", "In HSE06 the valence band of amorphous Al₂O₃ reaches into the gap of amorphous InGaZnO₄, to 0.33 eV, so a level or a Fermi level under that lies in that band."], "conventions": "Edges, levels and orbitals count from each functional's own valence edge of amorphous InGaZnO₄, where that layer comes nearest to the defect. A formation energy has the Fermi level there, and exchanges atoms with α-Ga and fcc Al. A solid element has its r²SCAN structure, a dense k-mesh, and no spin unless it's Cr, Mn, Fe, Co or Ni. A hybrid's energy for a metal is a doubtful zero, as the program often warned there of an unstable state, and its search lowered Co and Ni by 0.1 to 0.3 eV an atom. Atoms keep their numbers in the clean stack. The near atoms' places count from the defect's centre, with z across the layers. Each is at its periodic image nearest that, so a bond may cross the cell's edge. An IAO charge is an atom's charge in our DFT code's intrinsic atomic orbitals.", "the_site_in_the_clean_stack_in_HSE06": {"atoms": [{"atom": "Al182", "bonds_angstrom": ["O 1.789", "O 1.789", "O 1.798", "O 1.838"], "bond_angles_degrees": [81.8, 94.8, 109.3, 115.0, 129.5, 130.7], "iao_charge": 1.38}]}, "band_edges_eV": {"HSE06": {"amorphous InGaZnO₄": {"valence": 0.0, "conduction": 2.62}, "amorphous Al₂O₃": {"valence": 0.33, "conduction": 5.76}}, "HISS": {"amorphous InGaZnO₄": {"valence": 0.0, "conduction": 3.55}, "amorphous Al₂O₃": {"valence": 0.26, "conduction": 6.76}}, "TASK": {"amorphous InGaZnO₄": {"valence": 0.0, "conduction": 2.47}, "amorphous Al₂O₃": {"valence": 0.22, "conduction": 6.34}}, "r²SCAN": {"amorphous InGaZnO₄": {"valence": 0.0, "conduction": 1.51}, "amorphous Al₂O₃": {"valence": 0.29, "conduction": 4.67}}}, "lowest held charges as the Fermi level rises through the gap of amorphous InGaZnO₄": {"HSE06": ["0"], "HISS": ["0"], "TASK": ["0"], "r²SCAN": ["0"]}, "charge_states": [{"charge": "0", "formation_energy_eV": {"HSE06": 2.8, "HISS": 2.96, "r²SCAN": 2.86}, "in_HSE06": {"net_spin_moment_mu_B": 0, "atoms": [{"atom": "Ga271", "bonds_angstrom": {"O113": 1.84, "O62": 1.856, "O210": 1.858, "O115": 1.917}, "bond_angles_degrees": [80.2, 93.5, 111.2, 114.3, 126.7, 135.7], "iao_charge": 1.2}], "new_bonds_angstrom": {"O62–Ga271": 1.86, "O113–Ga271": 1.84, "O115–Ga271": 1.92, "O210–Ga271": 1.86}, "largest_move_of_a_host_atom_angstrom": {"within 5 Å": 0.11, "beyond": 0.04}, "included_correction_for_periodic_images_eV": 0.0, "near_atoms_angstrom": {"Ga271": [0.0, 0.0, 0.0], "O113": [1.59, 0.84, -0.38], "O62": [-1.27, -0.94, -0.97], "O210": [0.24, -1.37, 1.23], "O115": [-0.49, 1.81, 0.38], "O98": [-2.06, -0.09, 1.41], "Al146": [1.16, 2.54, 0.09], "Al157": [-2.16, 1.73, 0.96], "Al192": [-2.86, -0.79, -0.12], "O134": [0.75, -2.65, -1.13], "O84": [-0.37, 1.25, -2.74], "Al154": [-1.4, -2.18, 1.65], "Al171": [1.14, -2.92, 0.69], "O260": [-2.93, 1.13, -0.74], "Al179": [-0.95, -2.46, -1.93], "Al169": [3.02, 0.53, -1.35], "O196": [0.26, 0.35, 3.35]}}, "change of HSE06's formation energy in a cell of twice the area, eV": 0.0, "higher_forms_without_the_electronic_search": {"r²SCAN": [{"eV_higher": 0.2, "net_spin_moment_mu_B": 0, "new_bonds_angstrom": {"Ga14–O115": 1.97, "O62–Ga271": 1.85, "O113–Ga271": 1.82, "O134–Ga271": 2.0, "O210–Ga271": 1.85}, "broken_bonds_angstrom": {"Ga14–O138": 2.93, "Al188–O229": 2.51}}, {"eV_higher": 0.77, "net_spin_moment_mu_B": 0, "new_bonds_angstrom": {"In25–O204": 2.43, "In39–O117": 2.32, "O62–Ga271": 1.87, "O98–Ga271": 2.19, "O113–Ga271": 1.89, "O115–Ga271": 1.92, "O122–Al157": 1.85, "O210–Ga271": 1.87}, "broken_bonds_angstrom": {"In25–O122": 2.89, "In39–O72": 3.06, "O98–Al157": 3.1, "Al157–O260": 3.34}}]}}], "to_add_to_HSE06's_formation_energies_eV": {"with Al from amorphous Al₂O₃ that is in equilibrium with the element O": -7.49}, "charges_tried_and_not_held": {"HSE06": {"−1": "an electron lay in the stack's own empty states, wholly or in part"}, "r²SCAN": {"−1": "an electron lay in the stack's own empty states, wholly or in part"}}, "agreement_of_the_functionals": {"formation_energies_of_one_sign": "1 of 1"}, "run_times": ["r²SCAN relaxation in our DFT code, 7 runs (270 atoms): 71 to 331 s each on 16 vCPUs (AMD EPYC, Intel Xeon, Intel Xeon 6975P-C).", "search of the defect's forms with the learned potential PET-MAD, 2 runs (270 atoms): 182 to 316 s each on 16 vCPUs (AMD EPYC, Intel Xeon).", "r²SCAN single point with a search for lower states in our DFT code, 2 runs (270 atoms): 135 to 222 s each on 16 vCPUs (AMD EPYC, Intel Xeon 6975P-C).", "r²SCAN rough single points on the proposed forms in our DFT code, 4 runs (270 atoms): 96 to 286 s each on 16 vCPUs (AMD EPYC, AMD EPYC 9755, Intel Xeon).", "relaxations with a learned potential, and not DFT, 2 runs (270 atoms): 8 to 13 s each on one shared H100.", "HSE06 relaxation in our DFT code (270 atoms): 19 s on one H200.", "HSE06 single point with a search for lower states in our DFT code (270 atoms): 35 s on one H200.", "HSE06 relaxation in our DFT code (270 atoms): 431 s on 16 vCPUs (Intel Xeon).", "HSE06 relaxation in our DFT code (270 atoms): 829 s on 32 vCPUs (Intel Xeon).", "HSE06 single point with a search for lower states in our DFT code (270 atoms): 1,128 s on 32 vCPUs (AMD EPYC).", "HISS single point with a search for lower states in our DFT code (270 atoms): 1,022 s on 32 vCPUs (Intel Xeon).", "HISS single point with a search for lower states in our DFT code (270 atoms): 63 s on one H100.", "TASK single point with a search for lower states in our DFT code, 2 runs (270 atoms): 129 to 277 s each on 16 vCPUs (AMD EPYC).", "HSE06 relaxation in our DFT code, 2 runs (540 atoms): 555 to 573 s each on 60 vCPUs (AMD EPYC, Intel Xeon)."]}